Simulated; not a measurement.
{"formula": "Zn3PI2Br", "space_group": "Pm", "property": "refractive index and optical absorption", "method": {"name": "r²SCAN+rVV10 by independent particles, moved to HSE06's gap, without excitons, local fields, phonons or spin–orbit coupling", "program": "dft", "known_error": "In our tests on 54 crystals with direct gaps over 1.2 eV, it missed the refractive index measured below the gap by 3% on average, while Abbe numbers were about a quarter too high, and absorption near the edge was often only half the measured."}, "notes": ["If p, d or f levels of I form a band edge, spin–orbit coupling mixes them, which can shrink the spread between polarisations.", "The onsets share the error of HSE06's gap. In our tests on 150 semiconductors to which it gave 1 to 4 eV, HSE06 missed the measured gap by 0.3 eV on average, and was up to about 1 eV too narrow in ionic ones.", "The remaining notes are on the crystal's structure and ground state.", "The gap in r²SCAN+rVV10 is typically 20 to 30% too narrow, by our tests."], "caution": "Some of these results are doubtful; see the notes after them.", "values": {"refractive_index_at_long_wavelengths": 2.28, "electronic_permittivity": 5.21, "refractive_index_at_589_nm": 2.4, "refractive_index_at_589_nm_by_polarisation": {"along b": 2.39, "at 3° from c": 2.39, "nearly perpendicular to the bc plane": 2.43}, "birefringence_at_long_wavelengths": 0.041, "birefringence_at_589_nm": 0.042, "abbe_number": 14, "onset_of_direct_absorption_at_1_per_μm_eV": 3.0, "onset_above_band_gap_eV": 0.25, "onset_of_direct_absorption_at_10_per_μm_eV": 4.08, "direct_absorption_at_589_nm_per_μm": 0, "efficiency_of_an_ideal_solar_cell_0.5_μm_thick_by_direct_absorption_percent": 5.2}, "structure": {"cell": {"a": 6.813, "b": 4.067, "c": 7.034, "beta": 90.21}, "sites": [["Zn", "1a", 0, 0, 0], ["Zn", "1a", 0.458, 0, 0.7277], ["Zn", "1b", 0.0316, 0.5, 0.5773], ["P", "1a", 0.1242, 0, 0.6985], ["I", "1a", 0.6214, 0, 0.0617], ["I", "1b", 0.6259, 0.5, 0.5343], ["Br", "1b", 0.1134, 0.5, 0.2024]], "relaxed_in": "r²SCAN+rVV10", "starting_structure": "a calculated one, made by putting other elements into a structure from the Materials Project or the Crystallography Open Database and relaxing it with the learned potential PET-OMat"}, "ground_state": {"method": "r²SCAN+rVV10", "program": "dft", "energy_above_hull_meV_per_atom": 10, "magnetic_order": "none"}, "notes_on_the_results": {"notes": ["Every transition is moved up by 0.58 eV, which makes the least direct gap 2.75 eV, as in HSE06. That is also its band gap.", "The transition across r²SCAN+rVV10's least direct gap, at Γ, is allowed: its Kane energy 2|p|²/m is 1.71 eV, as a mean over polarisations.", "Some polarisation reaches 1 per μm at 2.79 eV, and at 3.23 eV all of them do, a spread of 0.43 eV. The first polarisation lies along b and the last at 25° from a, 90° apart.", "Up to 10 eV, the mean ε₂, smoothed by 0.1 eV, has peaks of 8.4 at 5.4 eV and 7.9 at 7.0 eV.", "Sunlight (AM1.5G) offers 3.5 mA/cm² above the band gap of 2.75 eV, of which a film 500 nm thick on a mirror, with no reflection at its front, absorbs 2.3. With only the radiative loss of a perfect absorber with that gap, a film's efficiency would be 5.2%.", "Spin–orbit coupling, which is left out, narrows the least direct gap by 0.09 eV, and may move the onsets by as much. The Abbe number would be lower, with the edge so near to blue light."]}, "run_times": {"this_property": ["HSE06 single point with band energies (7 atoms, 54 k-points, bands at 4 k-points): 16 s on 16 vCPUs (AMD EPYC).", "r²SCAN+rVV10 single point with independent-particle optics (7 atoms, 80 k-points, 20-point k-mesh for the optics, 77 bands, k·p interpolation between the k-points): 37 s on 4 vCPUs (Intel Xeon).", "r²SCAN+rVV10 single point with independent-particle optics (7 atoms, 80 k-points, 1 k-point for the optics, 14 empty bands): 19 s on 4 vCPUs (AMD EPYC).", "Together these used 8.0 vCPU-minutes."]}}